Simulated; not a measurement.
{"formula": "Zr2VSi2", "space_group": "P4/mbm", "property": "magnetic ground state among collinear orders", "method": {"name": "r²SCAN", "program": "dft", "known_error": "On metals of V to Ni other than oxides and halides in our tests, it told rightly whether a magnet has a net moment or is an antiferromagnet in 82 of 96, made strong magnets' net moments 14% too large on average, and gave moments to 13 of 22 that have no magnetic order. Its competing phases and elements may have used any of our builds. Put on one zero, their energies agreed within 0.13 meV per atom in nine of ten, but about one magnetic run in fifty ended in another state."}, "notes": ["The moments are spins alone, and a site's is that within a sphere whose radius is about 0.4 of its atom's shortest bond.", "Plain r²SCAN's moments in the antiferromagnetic metals that we tested were about right where the measured ones are large, but 1 to 2 μB too high where those are about 2 μB or less. Plain r²SCAN also gives moments, small or large, to many metals that have no magnetic order."], "caution": "Some of these results are doubtful; see the notes after them.", "structure": {"cell": {"a": 6.696, "c": 3.817}, "sites": [["Zr", "4g", 0.1742, 0.6742, 0], ["V", "2b", 0, 0, 0.5], ["Si", "4h", 0.372, 0.872, 0.5]], "relaxed_in": "r²SCAN", "starting_structure": "a calculated one from the Alexandria database"}, "values": {"magnetic_order": "antiferromagnetic", "kind_of_order_is_decided_in_this_method": true, "net_moment_μB_per_formula_unit": 0.0, "site_moments_μB": {"V": [1.38, -1.38]}, "list_of_orders": [{"order": "the ground state's order (spins opposed in all of the V–V pairs at 3.79 Å, half at 4.75 Å and all at 6.72 Å)", "energy_meV_per_magnetic_atom": -65}, {"order": "spins opposed in all of the V–V pairs at 3.79 Å, all at 4.75 Å and none at 6.72 Å", "energy_meV_per_magnetic_atom": -59}, {"order": "spins opposed in all of the V–V pairs at 3.79 Å, half at 4.75 Å and half at 6.72 Å", "energy_meV_per_magnetic_atom": -45}, {"order": "spins opposed in none of the V–V pairs at 3.79 Å, half at 4.75 Å and all at 6.72 Å", "energy_meV_per_magnetic_atom": -40}, {"order": "parallel spins", "energy_meV_per_magnetic_atom": 0}]}, "ground_state": {"method": "r²SCAN", "program": "dft", "energy_above_hull_meV_per_atom": 57}, "notes_on_the_results": {"notes": ["By their coarse meshes of k-points, the list's energies can be several meV off.", "Spins are opposed in all of the V–V pairs at 3.82 Å and in half at 4.74 Å. The spins form alternating (111) layers, 3.0 Å apart.", "This is the lowest state found from nine collinear starts. The list's distances and energies, per V, are from rougher runs with fewer k-points, on the structure relaxed from parallel spins. With the two compared states relaxed and with the full k-points, this state lies 68 meV per V below parallel spins. The list leaves out further states, from −37 up."]}}